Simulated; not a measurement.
{"formula": "FeNi", "space_group": "C2/m", "property": "surface energy and work function", "of": {"face": "(1 0 0)", "termination": "FeNi, with FeNi at 2.04 Å beneath it as cut"}, "method": {"name": "r²SCAN on a slab", "program": "dft", "known_error": "In our r²SCAN tests on four faces of Fe and Ni, work functions were 0.25 to 1.0 eV too low, and Fe's mean surface energy matched measurement; other magnets' are untested."}, "notes": ["The slab was started in the crystal's magnetic order, and no other was tried at the face.", "The surface stress is rough: in our test on one face of a metal, it went from 0.8 to 1.9 N/m with the mesh and the thickness.", "The moments are sizes, for each element's outermost atoms, however deep those lie. Each is within a sphere whose radius is about 0.4 of its atom's shortest bond, so a change in that bond at the face changes the value by that alone.", "The cut breaks 18.2 Fe–Fe (2.61 Å), 18.2 Fe–Ni (2.44 Å) and 18.2 Ni–Ni (2.50 Å) bonds per nm², for the two new faces together.", "The slab is bare and stoichiometric. A learned potential (PET-OMat) chose its cut and starting positions, from which r²SCAN relaxed it. A reconstruction may have been missed, and no other thickness was tried.", "The remaining notes are on the crystal's structure and ground state.", "r²SCAN puts the magnetic metals Cr, Fe and Co too low in energy beside many of their compounds, so one that has been made can seem unstable, most of all where that element is among its competing phases.", "r²SCAN can give a metal moments that are too large, or that the real one lacks, and can choose the wrong order."], "caution": "The crystal's structure or ground state is in some doubt; see the notes after the results.", "structure": {"cell": {"a": 8.32, "b": 2.516, "c": 4.359, "beta": 99.94}, "sites": [["Fe", "4i", 0.1212, 0, 0.3557], ["Ni", "4i", 0.3718, 0, 0.1352]], "relaxed_in": "r²SCAN", "starting_structure": "a calculated one from the Alexandria database", "slab": {"atoms": 12, "thickness_A": 12.3, "surface_cell": {"a": 2.52, "b": 4.36, "gamma": 90.0}}}, "values": {"surface_energy_J_per_m2": 2.21, "work_function_eV": 4.92, "tensile_surface_stress_averaged_over_directions_N_per_m": 2.2, "outer_atoms_move_out_from_slab_middle_A": {"Fe": 0.02, "Ni": -0.07}, "moment_within_spheres_of_topmost_atoms_μB": {"Ni": 0.84, "Fe": 3.13}, "their_moment_within_spheres_in_the_crystal_μB": {"Ni": 0.79, "Fe": 2.97}}, "ground_state": {"method": "r²SCAN", "program": "dft", "energy_above_hull_meV_per_atom": 46, "magnetic_order": "ferromagnetic"}, "notes_on_the_results": {"notes": ["The remaining notes are on the crystal's structure and ground state.", "The crystal lies 46 meV per atom above another structure of this formula, a measured one (COD 9010017) in space group P4/mmm."]}, "run_times": {"this_property": ["The learned potential PET-OMat, first guess at the structure, which DFT may not use (4 atoms): 9 s on 4 vCPUs (Intel Xeon).", "The learned potential PET-OMat, screening and relaxations of candidate slabs, 3 runs (at most 96 atoms): from 18 s (1 face) to 75 s (13 faces) on 16 vCPUs, summing to 1.9 min.", "r²SCAN relaxation in a fixed cell, 5 runs (spin-polarised, cell with vacuum): from 22 s (12 atoms, 135 k-points, 5 steps) to 44 s (16 atoms, 105 k-points, 4 steps) on 16 vCPUs (AMD EPYC), summing to 3.0 min.", "r²SCAN single point, 8 runs (spin-polarised): from 24 s (12 atoms, 286 k-points, cell with vacuum) to 83 s (16 atoms, 220 k-points, cell with vacuum) on 16 vCPUs (AMD EPYC), summing to 6.3 min.", "Together these used 3.0 vCPU-hours.", "These runs were for 5 cuts of its faces together."]}}